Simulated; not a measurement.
{"formula": "RbNa2AgO2", "space_group": "Pnnm", "property": "Bader charges", "method": {"name": "r²SCAN, with Bader's analysis of the density", "program": "our DFT code", "known_error": "In our tests on over 100 crystals, our DFT code's and VASP's mean charges of an element differed by 0.01 e in the median, and by about 0.3 e at most, in perchlorates, where our DFT code's match a calculation with all the electrons."}, "notes": ["A Bader charge is not an oxidation state: in a salt it's usually smaller, and in an alloy it also counts how the atoms share the space.", "Our own script averages the atoms' charges, and gives any maximum of the density on a bond between two like atoms of a non-metal or metalloid to those atoms.", "The remaining notes are on the crystal's structure and ground state.", "r²SCAN puts Cu's and Ag's filled d levels too high, so such a compound's gap is typically 0.8 to 1.5 eV too narrow, and can close."], "values": {"mean_charges_e": {"Rb": 0.77, "Na": 0.85, "Ag": 0.21, "O": -1.34}, "mean_basin_volumes_Å3": {"Rb": 26.2, "Na": 9.4, "Ag": 29.0, "O": 19.6}}, "structure": {"cell": {"a": 5.647, "b": 10.039, "c": 3.993}, "sites": [["Rb", "2a", 0, 0, 0], ["Na", "4g", 0.43, 0.2291, 0], ["Ag", "2c", 0, 0.5, 0], ["O", "4g", 0.2272, 0.6559, 0]], "relaxed_in": "r²SCAN", "starting_structure": "a calculated one, made by putting other elements into a structure from the Materials Project or the Crystallography Open Database and relaxing it with the learned potential PET-OMat"}, "ground_state": {"method": "r²SCAN", "program": "our DFT code", "energy_above_hull_meV_per_atom": 12, "magnetic_order": "none"}, "run_times": {"this_property": ["Our DFT code, r²SCAN single point with Bader charges (12 atoms, 180 k-points): 19 s on 4 vCPUs (Intel Xeon)."]}}